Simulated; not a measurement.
{"formula": "CoSe2", "space_group": "Pnnm", "property": "surface energy and work function", "of": {"face": "(0 1 0)", "termination": "Se, with Co at 0.74 Å beneath it as cut"}, "method": {"name": "r²SCAN on a slab", "program": "dft", "known_error": "In our r²SCAN tests on four faces of Fe and Ni, work functions were 0.25 to 1.0 eV too low, and Fe's mean surface energy matched measurement; other magnets' are untested."}, "notes": ["Those differ slightly, which adds to the error of any difference between the runs, and can by itself fail a check.", "The slab was started in the crystal's magnetic order, and no other was tried at the face.", "The surface stress is rough: in our test on one face of a metal, it went from 0.8 to 1.9 N/m with the mesh and the thickness.", "The moments are sizes, for each element's outermost atoms, however deep those lie. Each is within a sphere whose radius is about 0.4 of its atom's shortest bond, so a change in that bond at the face changes the value by that alone.", "The cut breaks 11.2 Co–Se (2.42 Å) bonds per nm², for the two new faces together.", "The slab is bare and stoichiometric. A learned potential (PET-OMat) chose its cut and starting positions, from which r²SCAN relaxed it. A reconstruction may have been missed, and no other thickness was tried.", "The remaining notes are on the crystal's structure and ground state.", "Without a U, r²SCAN can turn an insulating sulfide or selenide with moments into a metal, as r²SCAN did GaV₄S₈ in our tests, though most such metals had no gap in HSE06 either.", "r²SCAN can give a metal moments that are too large, or that the real one lacks, and can choose the wrong order."], "values": {"surface_energy_J_per_m2": 0.55, "work_function_eV": 4.88, "tensile_surface_stress_averaged_over_directions_N_per_m": 2.1, "outer_atoms_move_out_from_slab_middle_A": {"Se": 0.06}, "moment_within_spheres_of_topmost_atoms_μB": {"Co": 1.19}, "their_moment_within_spheres_in_the_crystal_μB": {"Co": 1.12}}, "structure": {"cell": {"a": 4.859, "b": 5.875, "c": 3.659}, "sites": [["Co", "2a", 0, 0, 0], ["Se", "4g", 0.2055, 0.3749, 0]], "relaxed_in": "r²SCAN", "starting_structure": "a calculated one from the Materials Project", "slab": {"atoms": 12, "thickness_A": 11.7, "surface_cell": {"a": 3.66, "b": 4.86, "gamma": 90.0}}}, "ground_state": {"method": "r²SCAN", "program": "dft", "energy_above_hull_meV_per_atom": 0, "magnetic_order": "ferromagnetic"}, "run_times": {"this_property": ["The learned potential PET-OMat, first guess at the structure, which DFT may not use (6 atoms): 8 s on 4 vCPUs (AMD EPYC).", "The learned potential PET-OMat, screening and relaxations of candidate slabs, 3 runs (at most 96 atoms): from 18 s (1 face) to 2.9 min (13 faces) on 16 vCPUs, summing to 3.7 min.", "r²SCAN relaxation in a fixed cell, 6 runs (spin-polarised, cell with vacuum): from 39 s (18 atoms, 50 k-points, 5 steps) to 5.3 min (60 atoms, 20 k-points, 6 steps) on 16 vCPUs (AMD EPYC), summing to 12 min.", "r²SCAN single point, 8 runs (spin-polarised): from 21 s (6 atoms, 2,160 k-points) to 3.5 min (60 atoms, 40 k-points, cell with vacuum) on 16 vCPUs (AMD EPYC), summing to 10 min.", "r²SCAN single point (36 atoms, 64 k-points, spin-polarised, cell with vacuum): 22 min on 16 vCPUs (AMD EPYC).", "Together these used 13 vCPU-hours.", "These runs were for 5 cuts of its faces together."]}}